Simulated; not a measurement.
{"material": "amorphous Ti₀.₈B₀.₂O₁.₆₃N₀.₁₈ on SiGe", "family": "amorphous insulators on silicon, germanium and other cubic channels", "design": {"channel": "SiGe", "host": "Ti", "guest": "B", "share": 0.2, "nitrogen": 0.1}, "what": "one periodic stack of amorphous Ti₀.₈B₀.₂O₁.₆₃N₀.₁₈ and SiGe(001), with two interfaces", "formula": "Ti36B9Ge44N9O88Si44", "method": "A stack is periodic, with two abrupt interfaces on SiGe(001), and has no native oxide, interlayer, hydrogen or fixed charge. The insulator has just enough extra anions to take the electrons of the faces' cut bonds. The channel is an unstrained, ordered cell of eight atoms, and not a random alloy. The insulator was melted and quenched between the faces by the learned potential PET-MAD, with every mass set to 25 u, under restraints that keep the channel whole, its back bonds free of anions, the anions apart and the film unpolarised. Then r²SCAN relaxed it for up to about eight steps at one k-point, with the channel's inner planes held, and lined up the two sides by the potentials at their atoms. The insulator's edges are medians over 6 cells of the glass alone, which PET-MAD quenched and r²SCAN relaxed. They are from PBE0 with 1/ε∞ of exact exchange, in one snapshot of PET-MAD's zero-point and 300 K vibrations. The channel's edges are HSE06's at r²SCAN's lattice, with the valence edge raised as spin–orbit coupling raises r²SCAN's. The code is our DFT code, but for the channel's lattice and spin–orbit shift and the glass's ε∞, which are VASP's.", "check_against_measurements": {"summary": "This method failed its check, against internal photoemission from one group on 12 channels and photoemission from seven groups on silicon. Between channels, a change in the insulator's conduction edge over the channel's valence edge was 0.68 eV off (root mean square), where 0.5 was allowed and predicting no change gives 0.70. A change of insulator was 0.69 eV off for electrons, against 0.64, and 0.87 for holes, against 0.92. Without silica, both were about twice as far off as predicting no change. Against internal photoemission, the conduction edges of insulators other than silica lay 0.5 eV too low on silicon, on average, and 0.5 eV too high on germanium. Barriers for holes were 0.7 eV too high on average, and Al₂O₃'s and HfO₂'s on silicon 0.9 to 2.3 eV too high. Nine of the alloy channels weren't compared, SiGe among them. The channel's gap, which the barrier for electrons subtracts, is unchecked, as are the density, the permittivity and the bonds.", "properties": {}}, "caveats": ["The potential feels no long-range field, and it sets where the ions near the interface end up, and so the interface's dipole. Melting eight pairs again in r²SCAN moved their mean barriers by up to 0.7 eV, and the standard errors leave that out.", "A stack has a gap if r²SCAN gives it over 0.3 eV at its one k-point. The others are averaged in, and the mean is unsound if they are the majority.", "By our own rule, a cell is partly crystallised if its cations' strongest Bragg peak is over half a perfect crystal's. Glassy ones have 0.15 to 0.4 of it, and some lie between.", "The hybrid's gaps of these glasses can miss those of real films by about 2 eV either way. Silica's is 9.9 eV against a measured 8.9 (Afanas'ev and Stesmans, 2000)."], "this_stack": {"electron_barrier_ev": 0.923, "hole_barrier_ev": 2.42, "r2scan_gap_at_one_k_point_ev": 0.554}, "mean_of_all_stacks": {"electron_barrier_ev": null, "hole_barrier_ev": null, "percent_with_a_gap": 40.0}, "partly_crystallised": false, "strongest_bragg_peak_of_the_cations": 0.216, "mean_atom_of_the_channel_faces": {"bonds_to_insulator_anions": 1.938, "bonds_to_insulator_cations": 0.062, "bonds_along_the_face": 0.0, "share_with_under_four_bonds": 0.062}, "largest_force_left_ev_angstrom": 0.271, "quench_ps": 15.0, "structure_from_learned_potential": {"lattice_angstrom": [[11.106, 0.0, 0.0], [0.0, 11.106, 0.0], [0.0, 0.0, 31.452]], "sites_fractional": [["Si", 0.0279, 0.0233, 0.4502], ["Ge", 0.228, 0.2501, 0.4484], ["Si", 0.9701, 0.4775, 0.4454], ["Ge", 0.2785, 0.7822, 0.4394], ["Si", 0.4762, 0.9963, 0.4423], ["Ge", 0.771, 0.2691, 0.4356], ["Si", 0.5159, 0.5136, 0.4337], ["Ge", 0.7096, 0.7222, 0.4395], ["Si", 0.1152, 0.3813, 0.4004], ["Ge", 0.3728, 0.138, 0.3993], ["Si", 0.118, 0.8818, 0.4009], ["Ge", 0.3843, 0.636, 0.394], ["Si", 0.6273, 0.3786, 0.3928], ["Ge", 0.8899, 0.1192, 0.3995], ["Si", 0.6113, 0.8796, 0.3982], ["Ge", 0.8749, 0.6233, 0.3998], ["Si", 0.0057, 0.2499, 0.3541], ["Ge", 0.2458, 0.0046, 0.3551], ["Si", 0.0025, 0.7507, 0.356], ["Ge", 0.2461, 0.503, 0.3554], ["Si", 0.5022, 0.2501, 0.3531], ["Ge", 0.749, 0.0008, 0.3559], ["Si", 0.5056, 0.7563, 0.3506], ["Ge", 0.752, 0.505, 0.3516], ["Si", 0.1223, 0.125, 0.309], ["Ge", 0.3778, 0.375, 0.309], ["Si", 0.1223, 0.625, 0.309], ["Ge", 0.3778, 0.875, 0.309], ["Si", 0.6223, 0.125, 0.309], ["Ge", 0.8778, 0.375, 0.309], ["Si", 0.6223, 0.625, 0.309], ["Ge", 0.8778, 0.875, 0.309], ["Si", 0.0027, 0.0, 0.2648], ["Ge", 0.2472, 0.25, 0.2648], ["Si", 0.0027, 0.5, 0.2648], ["Ge", 0.2472, 0.75, 0.2648], ["Si", 0.5027, 0.0, 0.2648], ["Ge", 0.7472, 0.25, 0.2648], ["Si", 0.5027, 0.5, 0.2648], ["Ge", 0.7472, 0.75, 0.2648], ["Si", 0.1223, 0.375, 0.2207], ["Ge", 0.3778, 0.125, 0.2207], ["Si", 0.1223, 0.875, 0.2207], ["Ge", 0.3778, 0.625, 0.2207], ["Si", 0.6223, 0.375, 0.2207], ["Ge", 0.8778, 0.125, 0.2207], ["Si", 0.6223, 0.875, 0.2207], ["Ge", 0.8778, 0.625, 0.2207], ["Si", 0.0027, 0.25, 0.1766], ["Ge", 0.2472, 0.0, 0.1766], ["Si", 0.0027, 0.75, 0.1766], ["Ge", 0.2472, 0.5, 0.1766], ["Si", 0.5027, 0.25, 0.1766], ["Ge", 0.7472, 0.0, 0.1766], ["Si", 0.5027, 0.75, 0.1766], ["Ge", 0.7472, 0.5, 0.1766], ["Si", 0.1223, 0.125, 0.1324], ["Ge", 0.3778, 0.375, 0.1324], ["Si", 0.1223, 0.625, 0.1324], ["Ge", 0.3778, 0.875, 0.1324], ["Si", 0.6223, 0.125, 0.1324], ["Ge", 0.8778, 0.375, 0.1324], ["Si", 0.6223, 0.625, 0.1324], ["Ge", 0.8778, 0.875, 0.1324], ["Si", 0.0037, 0.001, 0.089], ["Ge", 0.2477, 0.2472, 0.0848], ["Si", 0.9979, 0.4984, 0.0861], ["Ge", 0.2523, 0.7448, 0.0901], ["Si", 0.4975, 0.0072, 0.0895], ["Ge", 0.7449, 0.2523, 0.0891], ["Si", 0.5032, 0.4993, 0.0882], ["Ge", 0.7469, 0.7496, 0.0876], ["Si", 0.1089, 0.3621, 0.0411], ["Ge", 0.3865, 0.128, 0.0392], ["Si", 0.129, 0.8737, 0.0488], ["Ge", 0.3769, 0.6184, 0.045], ["Si", 0.6172, 0.373, 0.0437], ["Ge", 0.8746, 0.1242, 0.0472], ["Si", 0.6121, 0.8766, 0.049], ["Ge", 0.8687, 0.625, 0.0406], ["Si", 0.9469, 0.272, 0.9976], ["Ge", 0.2617, 0.9806, 0.9993], ["Si", 0.0286, 0.7311, 0.0068], ["Ge", 0.2278, 0.5055, 0.0024], ["Si", 0.5323, 0.2373, 0.9941], ["Ge", 0.7217, 0.0175, 0.0061], ["Si", 0.4785, 0.7715, 0.0057], ["Ge", 0.7387, 0.4862, 0.9913], ["O", 0.1087, 0.3152, 0.5964], ["B", 0.3959, 0.414, 0.9392], ["O", 0.4114, 0.5062, 0.7912], ["O", 0.1235, 0.9187, 0.908], ["Ti", 0.0331, 0.6241, 0.5378], ["O", 0.7938, 0.9677, 0.9564], ["Ti", 0.2709, 0.5832, 0.9009], ["N", 0.6819, 0.17, 0.794], ["N", 0.4732, 0.941, 0.7409], ["Ti", 0.0395, 0.6652, 0.714], ["O", 0.9725, 0.8094, 0.9691], ["Ti", 0.9419, 0.256, 0.6151], ["O", 0.705, 0.1858, 0.4779], ["O", 0.155, 0.5862, 0.7491], ["O", 0.1825, 0.6191, 0.5628], ["O", 0.4233, 0.4792, 0.7077], ["B", 0.5881, 0.1782, 0.4905], ["O", 0.4621, 0.0484, 0.8413], ["O", 0.693, 0.4629, 0.937], ["Ti", 0.5632, 0.6717, 0.6513], ["O", 0.323, 0.1609, 0.7788], ["Ti", 0.5188, 0.7457, 0.91], ["O", 0.1252, 0.6291, 0.9946], ["O", 0.9272, 0.5531, 0.5721], ["O", 0.833, 0.3749, 0.6092], ["Ti", 0.9649, 0.0784, 0.7087], ["Ti", 0.6958, 0.2423, 0.6731], ["Ti", 0.1048, 0.8635, 0.6585], ["O", 0.3251, 0.8274, 0.5711], ["Ti", 0.7772, 0.5803, 0.7072], ["N", 0.008, 0.2568, 0.6723], ["O", 0.0189, 0.2951, 0.7592], ["Ti", 0.1837, 0.2273, 0.7586], ["Ti", 0.9619, 0.8848, 0.9177], ["O", 0.1297, 0.1246, 0.455], ["Ti", 0.7265, 0.0388, 0.5949], ["O", 0.9446, 0.5128, 0.7048], ["Ti", 0.013, 0.9949, 0.557], ["O", 0.7673, 0.814, 0.481], ["O", 0.2564, 0.9236, 0.6543], ["O", 0.9235, 0.2088, 0.9519], ["Ti", 0.0215, 0.1203, 0.8606], ["O", 0.0268, 0.5428, 0.4863], ["O", 0.2347, 0.2866, 0.7115], ["O", 0.1082, 0.0818, 0.7362], ["O", 0.4303, 0.0142, 0.5877], ["O", 0.7268, 0.475, 0.8394], ["Ti", 0.3928, 0.3758, 0.5124], ["O", 0.9835, 0.9784, 0.6651], ["O", 0.527, 0.9023, 0.8909], ["Ti", 0.5043, 0.8757, 0.5688], ["Ti", 0.5045, 0.5649, 0.7486], ["B", 0.7472, 0.4728, 0.797], ["O", 0.9724, 0.2757, 0.8508], ["O", 0.3767, 0.8667, 0.9908], ["O", 0.6364, 0.9757, 0.6351], ["O", 0.849, 0.4166, 0.7807], ["O", 0.4154, 0.4299, 0.4569], ["Ti", 0.229, 0.2334, 0.5657], ["B", 0.7525, 0.1732, 0.7609], ["O", 0.0701, 0.7002, 0.6588], ["Ti", 0.2726, 0.979, 0.5998], ["O", 0.3616, 0.713, 0.9109], ["Ti", 0.7769, 0.522, 0.5917], ["O", 0.9902, 0.9846, 0.4977], ["O", 0.6522, 0.17, 0.5701], ["O", 0.1775, 0.3722, 0.8019], ["O", 0.4368, 0.7179, 0.7492], ["B", 0.4373, 0.9747, 0.8767], ["O", 0.103, 0.9062, 0.5964], ["O", 0.7239, 0.6675, 0.5514], ["O", 0.6956, 0.1418, 0.8865], ["O", 0.1222, 0.639, 0.9081], ["O", 0.0399, 0.0394, 0.8139], ["O", 0.5838, 0.3102, 0.6357], ["Ti", 0.9153, 0.3464, 0.7155], ["O", 0.9107, 0.0369, 0.8936], ["O", 0.9163, 0.9375, 0.7457], ["O", 0.0607, 0.7824, 0.809], ["O", 0.4571, 0.3207, 0.9602], ["O", 0.8005, 0.1548, 0.6371], ["N", 0.2483, 0.296, 0.5052], ["O", 0.5614, 0.7231, 0.9667], ["Ti", 0.0897, 0.9084, 0.7762], ["O", 0.1074, 0.8261, 0.7219], ["Ti", 0.6163, 0.4706, 0.8839], ["O", 0.9927, 0.5366, 0.8351], ["O", 0.1897, 0.0778, 0.5542], ["Ti", 0.3826, 0.0123, 0.7852], ["O", 0.596, 0.1353, 0.6983], ["O", 0.5323, 0.2768, 0.5082], ["O", 0.6563, 0.9255, 0.5502], ["N", 0.6116, 0.599, 0.466], ["N", 0.651, 0.1493, 0.977], ["O", 0.2384, 0.7189, 0.4891], ["O", 0.3272, 0.9702, 0.8957], ["B", 0.4613, 0.8191, 0.7258], ["O", 0.8733, 0.3965, 0.9976], ["Ti", 0.3131, 0.6877, 0.5389], ["O", 0.2881, 0.4248, 0.6501], ["O", 0.7332, 0.5986, 0.6422], ["Ti", 0.5642, 0.3034, 0.5797], ["O", 0.6189, 0.6367, 0.7063], ["O", 0.86, 0.9375, 0.5766], ["O", 0.8713, 0.377, 0.4603], ["O", 0.932, 0.7692, 0.8815], ["Ti", 0.5946, 0.1773, 0.8428], ["N", 0.2804, 0.4656, 0.95], ["O", 0.2526, 0.9233, 0.7917], ["B", 0.2082, 0.0027, 0.896], ["O", 0.6763, 0.5286, 0.7667], ["O", 0.4441, 0.5673, 0.6401], ["O", 0.9599, 0.141, 0.573], ["O", 0.5578, 0.7631, 0.6048], ["O", 0.5584, 0.3249, 0.8585], ["O", 0.3775, 0.8992, 0.459], ["O", 0.4969, 0.8116, 0.6827], ["Ti", 0.5763, 0.6093, 0.5258], ["Ti", 0.7876, 0.1197, 0.9311], ["Ti", 0.9964, 0.3862, 0.8111], ["Ti", 0.0529, 0.6735, 0.855], ["O", 0.9588, 0.7678, 0.5348], ["O", 0.6332, 0.4596, 0.563], ["O", 0.5921, 0.6375, 0.8785], ["O", 0.2278, 0.5998, 0.841], ["Ti", 0.191, 0.2904, 0.6542], ["O", 0.3922, 0.3072, 0.5711], ["O", 0.4154, 0.5399, 0.5334], ["O", 0.4921, 0.7506, 0.5245], ["O", 0.4416, 0.4702, 0.904], ["N", 0.8241, 0.1819, 0.7261], ["O", 0.7534, 0.389, 0.697], ["N", 0.8654, 0.7234, 0.7232], ["O", 0.5253, 0.0717, 0.4836], ["O", 0.7284, 0.8992, 0.7152], ["B", 0.3832, 0.4865, 0.6662], ["Ti", 0.2476, 0.5205, 0.7907], ["Ti", 0.5939, 0.9697, 0.6947], ["O", 0.1718, 0.1163, 0.8858], ["Ti", 0.7947, 0.8142, 0.5368], ["B", 0.8377, 0.8513, 0.7283], ["O", 0.2591, 0.1663, 0.6253]]}, "structure_after_r2scan": {"lattice_angstrom": [[11.106, 0.0, 0.0], [0.0, 11.106, 0.0], [0.0, 0.0, 31.452]], "sites_fractional": [["Si", 0.0308, 0.0184, 0.4465], ["Ge", 0.2332, 0.2417, 0.4439], ["Si", 0.9725, 0.4753, 0.4421], ["Ge", 0.2779, 0.7771, 0.4389], ["Si", 0.4782, 0.9876, 0.4408], ["Ge", 0.7748, 0.2685, 0.4345], ["Si", 0.5179, 0.5105, 0.4315], ["Ge", 0.7128, 0.7192, 0.4378], ["Si", 0.1179, 0.3768, 0.3992], ["Ge", 0.3781, 0.1322, 0.3981], ["Si", 0.1199, 0.8753, 0.3999], ["Ge", 0.3834, 0.6336, 0.3936], ["Si", 0.6293, 0.3746, 0.3922], ["Ge", 0.8904, 0.1184, 0.3986], ["Si", 0.6137, 0.8748, 0.3976], ["Ge", 0.8751, 0.6219, 0.3983], ["Si", 0.0056, 0.2485, 0.353], ["Ge", 0.2463, 0.0017, 0.3543], ["Si", 0.0018, 0.7493, 0.3546], ["Ge", 0.2457, 0.5014, 0.3545], ["Si", 0.5027, 0.2492, 0.3522], ["Ge", 0.7487, 0.9997, 0.3552], ["Si", 0.5043, 0.7549, 0.3501], ["Ge", 0.7512, 0.5029, 0.3507], ["Si", 0.1223, 0.125, 0.309], ["Ge", 0.3778, 0.375, 0.309], ["Si", 0.1223, 0.625, 0.309], ["Ge", 0.3778, 0.875, 0.309], ["Si", 0.6223, 0.125, 0.309], ["Ge", 0.8778, 0.375, 0.309], ["Si", 0.6223, 0.625, 0.309], ["Ge", 0.8778, 0.875, 0.309], ["Si", 0.0027, 0.0, 0.2648], ["Ge", 0.2472, 0.25, 0.2648], ["Si", 0.0027, 0.5, 0.2648], ["Ge", 0.2472, 0.75, 0.2648], ["Si", 0.5027, 0.0, 0.2648], ["Ge", 0.7472, 0.25, 0.2648], ["Si", 0.5027, 0.5, 0.2648], ["Ge", 0.7472, 0.75, 0.2648], ["Si", 0.1223, 0.375, 0.2207], ["Ge", 0.3778, 0.125, 0.2207], ["Si", 0.1223, 0.875, 0.2207], ["Ge", 0.3778, 0.625, 0.2207], ["Si", 0.6223, 0.375, 0.2207], ["Ge", 0.8778, 0.125, 0.2207], ["Si", 0.6223, 0.875, 0.2207], ["Ge", 0.8778, 0.625, 0.2207], ["Si", 0.0027, 0.25, 0.1766], ["Ge", 0.2472, 0.0, 0.1766], ["Si", 0.0027, 0.75, 0.1766], ["Ge", 0.2472, 0.5, 0.1766], ["Si", 0.5027, 0.25, 0.1766], ["Ge", 0.7472, 0.0, 0.1766], ["Si", 0.5027, 0.75, 0.1766], ["Ge", 0.7472, 0.5, 0.1766], ["Si", 0.1223, 0.125, 0.1324], ["Ge", 0.3778, 0.375, 0.1324], ["Si", 0.1223, 0.625, 0.1324], ["Ge", 0.3778, 0.875, 0.1324], ["Si", 0.6223, 0.125, 0.1324], ["Ge", 0.8778, 0.375, 0.1324], ["Si", 0.6223, 0.625, 0.1324], ["Ge", 0.8778, 0.875, 0.1324], ["Si", 0.0021, 0.0015, 0.0894], ["Ge", 0.2477, 0.2481, 0.0856], ["Si", 0.9987, 0.4968, 0.0855], ["Ge", 0.2552, 0.7433, 0.0898], ["Si", 0.4981, 0.0039, 0.0898], ["Ge", 0.7472, 0.2499, 0.0899], ["Si", 0.5043, 0.4981, 0.0883], ["Ge", 0.7482, 0.7492, 0.0876], ["Si", 0.1125, 0.3595, 0.0402], ["Ge", 0.3929, 0.1362, 0.0395], ["Si", 0.118, 0.8659, 0.0486], ["Ge", 0.3794, 0.6165, 0.0438], ["Si", 0.621, 0.3703, 0.0447], ["Ge", 0.8726, 0.1209, 0.0467], ["Si", 0.6133, 0.8759, 0.0487], ["Ge", 0.8698, 0.6248, 0.04], ["Si", 0.9554, 0.2608, 0.9978], ["Ge", 0.283, 0.9617, 0.0154], ["Si", 0.0282, 0.7228, 0.0038], ["Ge", 0.2313, 0.5032, 0.002], ["Si", 0.5424, 0.2403, 0.9928], ["Ge", 0.7145, 0.022, 0.0066], ["Si", 0.4852, 0.7672, 0.0048], ["Ge", 0.7528, 0.4758, 0.9961], ["O", 0.1317, 0.2961, 0.5872], ["B", 0.408, 0.4169, 0.9395], ["O", 0.432, 0.4795, 0.7906], ["O", 0.1842, 0.9127, 0.909], ["Ti", 0.0484, 0.6252, 0.5325], ["O", 0.7861, 0.955, 0.9606], ["Ti", 0.2971, 0.5884, 0.9012], ["N", 0.7028, 0.187, 0.7911], ["N", 0.5162, 0.9188, 0.741], ["Ti", 0.0631, 0.6428, 0.7182], ["O", 0.984, 0.7977, 0.9627], ["Ti", 0.9587, 0.244, 0.6058], ["O", 0.7137, 0.1728, 0.4746], ["O", 0.1818, 0.5564, 0.7498], ["O", 0.1906, 0.6074, 0.5612], ["O", 0.4417, 0.4545, 0.708], ["B", 0.5968, 0.1671, 0.4874], ["O", 0.5057, 0.0414, 0.8384], ["O", 0.7011, 0.4627, 0.9421], ["Ti", 0.602, 0.642, 0.6502], ["O", 0.3526, 0.1392, 0.7717], ["Ti", 0.551, 0.7393, 0.9079], ["O", 0.1257, 0.6224, 0.9913], ["O", 0.9412, 0.5492, 0.5637], ["O", 0.8489, 0.3565, 0.594], ["Ti", 0.9644, 0.0215, 0.7244], ["Ti", 0.7118, 0.2296, 0.6684], ["Ti", 0.1177, 0.847, 0.6593], ["O", 0.3324, 0.8136, 0.5714], ["Ti", 0.8081, 0.5404, 0.7296], ["N", 0.0331, 0.2675, 0.6607], ["O", 0.0477, 0.2929, 0.7524], ["Ti", 0.2057, 0.2012, 0.7547], ["Ti", 0.0306, 0.8458, 0.9107], ["O", 0.1346, 0.1176, 0.4508], ["Ti", 0.739, 0.0228, 0.5928], ["O", 0.9643, 0.495, 0.7079], ["Ti", 0.0287, 0.9707, 0.5533], ["O", 0.7779, 0.8096, 0.4788], ["O", 0.2696, 0.9048, 0.656], ["O", 0.9421, 0.1912, 0.9524], ["Ti", 0.054, 0.0887, 0.8648], ["O", 0.0364, 0.5459, 0.4806], ["O", 0.2471, 0.2387, 0.7037], ["O", 0.1134, 0.0576, 0.7476], ["O", 0.4459, 0.9929, 0.5917], ["O", 0.7584, 0.4461, 0.8472], ["Ti", 0.4017, 0.3646, 0.5097], ["O", 0.9996, 0.96, 0.6739], ["O", 0.5685, 0.8945, 0.8879], ["Ti", 0.5116, 0.8532, 0.5703], ["Ti", 0.5286, 0.539, 0.7479], ["B", 0.7675, 0.4559, 0.8053], ["O", 0.9936, 0.2282, 0.8407], ["O", 0.3773, 0.8582, 0.9883], ["O", 0.6691, 0.9538, 0.6371], ["O", 0.8687, 0.4233, 0.7813], ["O", 0.419, 0.4269, 0.4556], ["Ti", 0.2448, 0.2062, 0.5589], ["B", 0.78, 0.1727, 0.7601], ["O", 0.0845, 0.6826, 0.663], ["Ti", 0.2855, 0.9653, 0.6015], ["O", 0.3929, 0.7184, 0.9024], ["Ti", 0.7895, 0.5074, 0.5809], ["O", 0.9963, 0.9782, 0.4942], ["O", 0.6597, 0.1517, 0.566], ["O", 0.2031, 0.3377, 0.8005], ["O", 0.4764, 0.6948, 0.7486], ["B", 0.4828, 0.9735, 0.8756], ["O", 0.1097, 0.8944, 0.6002], ["O", 0.7329, 0.6552, 0.5443], ["O", 0.7461, 0.1145, 0.8812], ["O", 0.1514, 0.6667, 0.9057], ["O", 0.0801, 0.9815, 0.8263], ["O", 0.6014, 0.2955, 0.6319], ["Ti", 0.9475, 0.3221, 0.7066], ["O", 0.9557, 0.9997, 0.9027], ["O", 0.9449, 0.893, 0.7637], ["O", 0.117, 0.7365, 0.8068], ["O", 0.462, 0.3207, 0.9601], ["O", 0.8178, 0.149, 0.632], ["N", 0.262, 0.2788, 0.5009], ["O", 0.5684, 0.7193, 0.9661], ["Ti", 0.136, 0.8767, 0.7805], ["O", 0.13, 0.806, 0.7255], ["Ti", 0.6353, 0.4601, 0.8891], ["O", 0.0253, 0.4933, 0.8391], ["O", 0.2054, 0.0474, 0.55], ["Ti", 0.4235, 0.9993, 0.7835], ["O", 0.6289, 0.1162, 0.698], ["O", 0.5426, 0.2683, 0.5035], ["O", 0.6655, 0.9069, 0.5514], ["N", 0.6146, 0.5953, 0.4634], ["N", 0.6519, 0.148, 0.9744], ["O", 0.239, 0.7146, 0.4894], ["O", 0.3799, 0.9896, 0.8979], ["B", 0.5113, 0.7955, 0.7267], ["O", 0.8859, 0.3869, 0.9929], ["Ti", 0.3204, 0.677, 0.5377], ["O", 0.312, 0.4061, 0.6489], ["O", 0.7453, 0.5828, 0.6284], ["Ti", 0.5772, 0.2881, 0.5751], ["O", 0.6582, 0.5799, 0.7055], ["O", 0.8705, 0.9281, 0.5747], ["O", 0.872, 0.379, 0.4593], ["O", 0.9633, 0.7516, 0.8713], ["Ti", 0.6347, 0.1708, 0.8441], ["N", 0.2953, 0.4744, 0.9498], ["O", 0.2997, 0.9035, 0.7924], ["B", 0.2578, 0.0059, 0.8969], ["O", 0.6859, 0.5123, 0.7779], ["O", 0.4784, 0.5392, 0.641], ["O", 0.9806, 0.1206, 0.568], ["O", 0.5616, 0.7406, 0.6059], ["O", 0.5848, 0.305, 0.8677], ["O", 0.3761, 0.8949, 0.4576], ["O", 0.562, 0.7855, 0.6864], ["Ti", 0.581, 0.5981, 0.5228], ["Ti", 0.8173, 0.0898, 0.9315], ["Ti", 0.0205, 0.3559, 0.808], ["Ti", 0.0782, 0.6427, 0.8525], ["O", 0.9764, 0.7734, 0.5335], ["O", 0.6407, 0.4443, 0.5559], ["O", 0.6233, 0.6252, 0.8778], ["O", 0.2516, 0.5599, 0.8448], ["Ti", 0.2102, 0.2757, 0.6471], ["O", 0.406, 0.2869, 0.5672], ["O", 0.4206, 0.5299, 0.5318], ["O", 0.4971, 0.7409, 0.5231], ["O", 0.4594, 0.4712, 0.9046], ["N", 0.8602, 0.16, 0.7276], ["O", 0.7805, 0.3626, 0.6952], ["N", 0.8876, 0.6913, 0.7365], ["O", 0.5321, 0.0614, 0.4816], ["O", 0.7829, 0.8906, 0.7194], ["B", 0.4094, 0.4637, 0.6659], ["Ti", 0.2712, 0.4882, 0.7923], ["Ti", 0.6402, 0.9516, 0.6964], ["O", 0.2063, 0.1139, 0.8865], ["Ti", 0.8041, 0.8055, 0.5344], ["B", 0.8664, 0.8181, 0.7407], ["O", 0.2726, 0.143, 0.62]]}, "definitions": "The barrier for holes is the channel's valence edge less the insulator's, and that for electrons is the insulator's conduction edge less the channel's. By our own rule, the glass's valence edge passes over one filled level for every 20 anions, which in oxides usually puts it 0.2 to 0.7 eV under the highest, and with nitrogen can put it further. Its conduction edge passes over up to as many empty levels that are spread over fewer than ten atoms.", "notes_on_the_results": {"why_null": "Most of this design's stacks have no gap, so charge can cross their interfaces and pin the line-up. The mean barriers are left null, as are those of each stack with no gap."}, "run_times": ["r²SCAN and HSE06 on the channel's crystal in our DFT code (8 atoms): 40 s on 16 vCPUs (AMD EPYC).", "melt, quench and vibrations of the glass with PET-MAD, 6 runs (112 atoms): 1,031 to 2,638 s each on 4 vCPUs (AMD EPYC, Intel Xeon).", "r²SCAN relaxation of the glass in our DFT code, 6 runs (112 atoms): 287 to 1,018 s each on 16 vCPUs (AMD EPYC, Intel Xeon).", "levels of the glass in our DFT code, once with HSE06 and twice with dielectric-dependent PBE0, 6 runs (112 atoms): 287 to 1,979 s each on 16 vCPUs (AMD EPYC, Intel Xeon).", "melt and quench of the insulator on the channel with PET-MAD, 10 runs (230 atoms): 564 to 1,484 s each on 16 vCPUs (AMD EPYC, Intel Xeon).", "r²SCAN relaxation of the stack in our DFT code, 10 runs (230 atoms): 189 to 808 s each on 16 vCPUs (AMD EPYC, Intel Xeon)."]}